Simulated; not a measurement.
{"formula": "PtF4", "space_group": "Fdd2", "property": "shifts of the vibrations at Γ with pressure", "method": {"name": "harmonic modes at Γ, from force constants by perturbation theory in r²SCAN, in cells with 2% less and more volume, with the shape and atoms relaxed", "program": "The DFT code, with our own scripts for the modes and their slopes", "known_error": "In our tests on 14 insulators without moments, half of 62 measured slopes, all under 10 cm⁻¹ per GPa, were met within 0.4, and nine in ten within 1.1."}, "notes": ["A Grüneisen parameter is −d ln ν/d ln V, and a slope is that times the frequency over the bulk modulus, both at zero pressure and 0 K.", "In our tests, two codes' Grüneisen parameters differed by up to 0.15 for lines above 170 cm⁻¹, and mostly by up to 0.4 for those from 90 to 150, and none under 90 was compared. For a line near 90 cm⁻¹ that pressure softens fast, they were −5.9 and −4.4.", "Polar modes are taken at their transverse frequencies.", "The values leave out spin–orbit coupling.", "The remaining notes are on the crystal's structure and ground state.", "In our tests on compounds of Rh, Ir, Pd, Pt or Au with oxygen or a halogen, the gap in r²SCAN was typically 30 to 50% narrower than HSE06's, which may itself be too wide.", "With spin–orbit coupling a gap in r²SCAN is usually too narrow, so it needn't be nearer the real one than the gap without."], "values": {"highest_mode_slope_cm-1_per_GPa": 0.0, "highest_mode_gruneisen_parameter": 0.0, "least_gruneisen_parameter_of_modes_from_50_cm-1": 0.0, "modes": [{"frequency_cm-1": 80, "symmetry": "A1", "allowed_in": "Raman and infrared", "gruneisen_parameter": 6.5, "slope_cm-1_per_GPa": 14.5, "kinetic_energy_and_motion": "F 100%"}, {"frequency_cm-1": 122, "symmetry": "B2", "allowed_in": "Raman and infrared", "gruneisen_parameter": 0.7, "slope_cm-1_per_GPa": 2.3, "kinetic_energy_and_motion": "F 61%, Pt 39%"}, {"frequency_cm-1": 130, "symmetry": "B1", "allowed_in": "Raman and infrared", "gruneisen_parameter": 1.2, "slope_cm-1_per_GPa": 4.4, "kinetic_energy_and_motion": "Pt 53%, F 47%"}, {"frequency_cm-1": 137, "symmetry": "A2", "allowed_in": "Raman", "gruneisen_parameter": 0.1, "slope_cm-1_per_GPa": 0.4, "kinetic_energy_and_motion": "Pt 81%, F 19%"}, {"frequency_cm-1": 142, "symmetry": "B1", "allowed_in": "Raman and infrared", "gruneisen_parameter": 0.6, "slope_cm-1_per_GPa": 2.6, "kinetic_energy_and_motion": "F 97%"}, {"frequency_cm-1": 144, "symmetry": "B2", "allowed_in": "Raman and infrared", "gruneisen_parameter": 0.7, "slope_cm-1_per_GPa": 3.0, "kinetic_energy_and_motion": "F 92%"}, {"frequency_cm-1": 173, "symmetry": "A1", "allowed_in": "Raman and infrared", "gruneisen_parameter": 0.15, "slope_cm-1_per_GPa": 0.7, "kinetic_energy_and_motion": "F 96%"}, {"frequency_cm-1": 201, "symmetry": "A2", "allowed_in": "Raman", "gruneisen_parameter": 0.86, "slope_cm-1_per_GPa": 4.8, "kinetic_energy_and_motion": "F 100%"}, {"frequency_cm-1": 207, "symmetry": "A1", "allowed_in": "Raman and infrared", "gruneisen_parameter": 0.01, "slope_cm-1_per_GPa": 0.0, "kinetic_energy_and_motion": "F 99%"}, {"frequency_cm-1": 228, "symmetry": "B2", "allowed_in": "Raman and infrared", "gruneisen_parameter": 0.17, "slope_cm-1_per_GPa": 1.1, "kinetic_energy_and_motion": "F 70%, Pt 30%"}, {"frequency_cm-1": 232, "symmetry": "A2", "allowed_in": "Raman", "gruneisen_parameter": 0.92, "slope_cm-1_per_GPa": 6.0, "kinetic_energy_and_motion": "F 99%"}, {"frequency_cm-1": 253, "symmetry": "B1", "allowed_in": "Raman and infrared", "gruneisen_parameter": 0.72, "slope_cm-1_per_GPa": 5.1, "kinetic_energy_and_motion": "F 87%"}, {"frequency_cm-1": 257, "symmetry": "B2", "allowed_in": "Raman and infrared", "gruneisen_parameter": 0.32, "slope_cm-1_per_GPa": 2.3, "kinetic_energy_and_motion": "F 79%, Pt 21%"}, {"frequency_cm-1": 261, "symmetry": "A2", "allowed_in": "Raman", "gruneisen_parameter": 0.55, "slope_cm-1_per_GPa": 4.0, "kinetic_energy_and_motion": "F 94%"}, {"frequency_cm-1": 271, "symmetry": "B1", "allowed_in": "Raman and infrared", "gruneisen_parameter": 0.61, "slope_cm-1_per_GPa": 4.7, "kinetic_energy_and_motion": "F 68%, Pt 32%"}, {"frequency_cm-1": 377, "symmetry": "B1", "allowed_in": "Raman and infrared", "gruneisen_parameter": 0.94, "slope_cm-1_per_GPa": 9.9, "kinetic_energy_and_motion": "F 94%"}, {"frequency_cm-1": 388, "symmetry": "B2", "allowed_in": "Raman and infrared", "gruneisen_parameter": 1.09, "slope_cm-1_per_GPa": 11.9, "kinetic_energy_and_motion": "F 93%"}, {"frequency_cm-1": 416, "symmetry": "A2", "allowed_in": "Raman", "gruneisen_parameter": 0.6, "slope_cm-1_per_GPa": 7.0, "kinetic_energy_and_motion": "F 99%"}, {"frequency_cm-1": 446, "symmetry": "A1", "allowed_in": "Raman and infrared", "gruneisen_parameter": 0.52, "slope_cm-1_per_GPa": 6.5, "kinetic_energy_and_motion": "F 88%"}, {"frequency_cm-1": 546, "symmetry": "B1", "allowed_in": "Raman and infrared", "gruneisen_parameter": 0.6, "slope_cm-1_per_GPa": 9.2, "kinetic_energy_and_motion": "F 89%; stretches Pt–F"}, {"frequency_cm-1": 547, "symmetry": "B2", "allowed_in": "Raman and infrared", "gruneisen_parameter": 0.58, "slope_cm-1_per_GPa": 8.9, "kinetic_energy_and_motion": "F 87%; stretches Pt–F"}, {"frequency_cm-1": 565, "symmetry": "A2", "allowed_in": "Raman", "gruneisen_parameter": 0.49, "slope_cm-1_per_GPa": 7.7, "kinetic_energy_and_motion": "F 99%; stretches Pt–F"}, {"frequency_cm-1": 565, "symmetry": "A1", "allowed_in": "Raman and infrared", "gruneisen_parameter": 0.55, "slope_cm-1_per_GPa": 8.7, "kinetic_energy_and_motion": "F 99%; stretches Pt–F"}, {"frequency_cm-1": 653, "symmetry": "A2", "allowed_in": "Raman", "gruneisen_parameter": 0.03, "slope_cm-1_per_GPa": 0.5, "kinetic_energy_and_motion": "F 91%; stretches Pt–F"}, {"frequency_cm-1": 665, "symmetry": "B2", "allowed_in": "Raman and infrared", "gruneisen_parameter": 0.05, "slope_cm-1_per_GPa": 1.0, "kinetic_energy_and_motion": "F 90%; stretches Pt–F"}, {"frequency_cm-1": 666, "symmetry": "B1", "allowed_in": "Raman and infrared", "gruneisen_parameter": 0.06, "slope_cm-1_per_GPa": 1.1, "kinetic_energy_and_motion": "F 90%; stretches Pt–F"}, {"frequency_cm-1": 670, "symmetry": "A1", "allowed_in": "Raman and infrared", "gruneisen_parameter": 0.0, "slope_cm-1_per_GPa": 0.0, "kinetic_energy_and_motion": "F 90%; stretches Pt–F"}], "bulk_modulus_GPa": 36, "percent_change_of_axes_for_1_percent_of_volume": {"a": 0.18, "b": 0.0, "c": 0.82}}, "structure": {"cell": {"a": 9.289, "b": 9.564, "c": 5.739}, "sites": [["Pt", "8a", 0, 0, 0], ["F", "16b", 0.1181, 0.0858, 0.7768], ["F", "16b", 0.1199, 0.0878, 0.2601]], "relaxed_in": "r²SCAN", "starting_structure": "a measured one from the Crystallography Open Database"}, "ground_state": {"method": "r²SCAN", "program": "dft", "energy_above_hull_meV_per_atom": 0, "magnetic_order": "none"}, "notes_on_the_results": {"notes": ["A separate calculation of its harmonic spectrum, by frozen waves, found no imaginary mode at its own wavevectors."]}, "run_times": {"this_property": ["r²SCAN relaxation in a fixed cell, 8 runs (10 atoms, 288 k-points): from 5 s (2 steps) to 18 s (4 steps) on 16 vCPUs, summing to 1.7 min.", "r²SCAN DFPT Γ-point phonons with their ground state, 3 runs (10 atoms, 5×5×5 k-mesh): 10 to 26 s each on 16 vCPUs, summing to 49 s.", "Together these used 40 vCPU-minutes."]}}